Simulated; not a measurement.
{"formula": "Rb3CaHg2Br9", "space_group": "P-3m1", "property": "Bader charges", "method": {"name": "r²SCAN+rVV10, with Bader's analysis of the density", "program": "our DFT code", "known_error": "In our tests on over 100 crystals, our DFT code's and VASP's mean charges of an element differed by 0.01 e in the median, and by about 0.3 e at most, in perchlorates, where our DFT code's match a calculation with all the electrons."}, "notes": ["Sites are numbered by element in the order of the structure's list, and are given only where an element's atoms differ by 0.05 e or more.", "A Bader charge is not an oxidation state: in a salt it's usually smaller, and in an alloy it also counts how the atoms share the space.", "Our own script averages the atoms' charges, and gives any maximum of the density on a bond between two like atoms of a non-metal or metalloid to those atoms.", "The values leave out spin–orbit coupling."], "caution": "The crystal's structure or ground state is in some doubt; see the notes after the results.", "values": {"mean_charges_e": {"Rb": 0.89, "Ca": 1.53, "Hg": 0.79, "Br": -0.64}, "charges_of_unlike_sites_e": {"Br1": -0.56, "Br2": -0.69}, "mean_basin_volumes_Å3": {"Rb": 32.8, "Ca": 13.1, "Hg": 20.1, "Br": 40.3}}, "structure": {"cell": {"a": 7.86, "c": 9.629}, "sites": [["Rb", "1a", 0, 0, 0], ["Rb", "2d", "1/3", "2/3", 0.3281], ["Ca", "1b", 0, 0, 0.5], ["Hg", "2d", "1/3", "2/3", 0.8363], ["Br", "3e", 0.5, 0, 0], ["Br", "6i", 0.1683, 0.8317, 0.6691]], "relaxed_in": "r²SCAN+rVV10", "starting_structure": "a calculated one from the Alexandria database"}, "ground_state": {"method": "r²SCAN+rVV10", "program": "our DFT code", "energy_above_hull_meV_per_atom": 62, "magnetic_order": "none"}, "notes_on_the_results": {"notes": ["The remaining notes are on the crystal's structure and ground state.", "At its size, the gap in r²SCAN+rVV10 is typically 20 to 40% too narrow, by our tests, and can be under half the real one."]}, "run_times": {"this_property": ["Our DFT code, r²SCAN+rVV10 single point with Bader charges (15 atoms, 100 k-points): 56 s on 4 vCPUs (Intel Xeon)."]}}